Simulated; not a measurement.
{"formula": "LaS2", "space_group": "P2_1/c", "property": "Seebeck coefficient against doping and temperature", "of": {"carriers": "holes"}, "method": {"name": "Boltzmann equation at a constant relaxation time, on HSE06's bands with spin–orbit coupling, as our own script fitted them to its levels and r²SCAN's", "program": "The DFT code and BoltzTraP2 26.3.1", "known_error": "In our tests on 16 doped crystals with gaps under 1 eV in r²SCAN, it missed 66 measured coefficients by 20 μV/K in the median, and nine in ten by under 70. Our checks add no k-points between the lines that a note describes, so a value can occasionally be off by several times what they show, above all where many bands cross near an edge, as in a supercell."}, "notes": ["Each mass is that of one parabolic band with as many holes and the same conductivity or Seebeck coefficient.", "While one sign of carrier conducts, the coefficient depends on how the relaxation time changes with energy, and not on its length. The second set of values has scattering in proportion to the density of states, which in doped crystals missed measurements by more, nearly always falling short, and sometimes had the wrong sign.", "The highest power factor is sought among the dopings of 10¹⁷ to 10²¹ per cm³ that give the coefficient the carriers' own sign, and leave the Fermi level within 0.5 eV of the gap.", "Doping only moves the Fermi level in the static crystal's bands, which is crude at 10²¹ per cm³. Phonon drag and polarons are left out, and whether the crystal can be so doped or so heated isn't calculated."], "caution": "Some of these results are doubtful; see the notes after them.", "structure": {"cell": {"a": 8.215, "b": 4.15, "c": 8.227, "beta": 90.09}, "sites": [["La", "4e", 0.2232, 0.2081, 0.3695], ["S", "4e", 0.1347, 0.7351, 0.1261], ["S", "4e", 0.4973, 0.65, 0.3954]], "relaxed_in": "r²SCAN", "starting_structure": "a calculated one from the Materials Project"}, "values": {"net_doping_per_cm3": [1e+18, 1e+19, 1e+20, 1e+21], "seebeck_coefficient_microvolt_per_K": {"300 K": [584, 387, 197, 39], "600 K": [656, 457, 260, 74], "900 K": [690, 492, 294, 101]}, "seebeck_coefficient_with_scattering_by_density_of_states_microvolt_per_K": {"300 K": [534, 338, 165, 34], "600 K": [631, 433, 241, 63], "900 K": [662, 473, 276, 84]}, "seebeck_coefficient_by_axis_microvolt_per_K": {"best conducting": {"300 K": [null, null, 199, 37], "600 K": [656, 457, 260, 71], "900 K": [687, 490, 291, 94]}, "second": {"300 K": [null, null, null, 42], "600 K": [658, 460, 263, 80], "900 K": [695, 497, 300, 109]}, "third": {"300 K": [null, null, null, null], "600 K": [null, null, null, null], "900 K": [null, null, null, null]}}, "conductivity_over_relaxation_time_1e18_per_ohm_m_s": {"300 K": [0.048, 0.48, 4.8, 45], "600 K": [0.047, 0.47, 4.7, 44], "900 K": [0.046, 0.45, 4.5, 41]}, "conductivity_over_relaxation_time_by_axis_1e18_per_ohm_m_s": {"best conducting": {"300 K": [null, null, 8.6, 82], "600 K": [0.085, 0.85, 8.5, 78], "900 K": [0.081, 0.81, 8.1, 72]}, "second": {"300 K": [null, null, null, 53], "600 K": [0.055, 0.55, 5.5, 52], "900 K": [0.053, 0.53, 5.3, 51]}, "third": {"300 K": [null, null, null, null], "600 K": [null, null, null, null], "900 K": [null, null, null, null]}}, "undoped_seebeck_coefficient_microvolt_per_K": {"600 K": -154, "900 K": -100}, "undoped_seebeck_coefficient_with_scattering_by_density_of_states_microvolt_per_K": {"600 K": -1008, "900 K": -676}, "undoped_seebeck_coefficient_by_axis_microvolt_per_K": {"best conducting": {"600 K": null, "900 K": null}, "second": {"600 K": null, "900 K": null}, "third": {"600 K": null, "900 K": null}}, "undoped_conductivity_over_relaxation_time_1e18_per_ohm_m_s": {"600 K": 1.7e-05, "900 K": 0.0023}, "undoped_conductivity_over_relaxation_time_by_axis_1e18_per_ohm_m_s": {"best conducting": {"600 K": 2.5e-05, "900 K": 0.0032}, "second": {"600 K": 2e-05, "900 K": 0.0026}, "third": {"600 K": null, "900 K": 0.00096}}, "undoped_carriers_of_each_sign_per_cm3": {"600 K": 150000000000000.0, "900 K": 2e+16}, "fermi_level_below_the_valence_band_top_eV": {"300 K": [-0.1, -0.04, 0.03, 0.2], "600 K": [-0.27, -0.15, -0.02, 0.2], "900 K": [-0.44, -0.27, -0.08, 0.19]}, "conductivity_mass_in_electron_masses": {"300 K": [0.59, 0.59, 0.58, 0.62], "600 K": [0.6, 0.6, 0.6, 0.65], "900 K": [0.62, 0.62, 0.62, 0.68]}, "seebeck_mass_in_electron_masses": {"300 K": [2.0, 2.0, 2.0, 1.3], "600 K": [1.8, 1.8, 1.7, 1.3], "900 K": [1.5, 1.5, 1.5, 1.2]}, "highest_power_factor_over_relaxation_time_1e10_W_per_m_K2_s": {"300 K": 20, "600 K": 39, "900 K": 55}, "doping_at_that_power_factor_per_cm3": {"300 K": 2e+20, "600 K": 3e+20, "900 K": 4e+20}, "seebeck_coefficient_at_that_power_factor_microvolt_per_K": {"300 K": 152, "600 K": 170, "900 K": 173}, "gap_of_these_bands_eV": 1.33}, "ground_state": {"method": "r²SCAN", "program": "dft", "energy_above_hull_meV_per_atom": 0, "magnetic_order": "none"}, "notes_on_the_results": {"notes": ["The bands are r²SCAN's, corrected by a fit to HSE06's own levels at 55 k-points. Near the edges the fit misses a point that is left out of it by about 2 meV, on average.", "The bands have a gap of 1.33 eV, against a gap of 0.93 eV in r²SCAN with spin–orbit coupling. HSE06 places f bands only roughly, so these results would be unreliable if the narrow f bands of La lay near a band edge, which this calculation doesn't tell.", "Within 0.3 eV of their top, the valence bands have maxima at the zone-boundary point k = (0.5, 0.5, −0.5) (one valley, shared by 2 bands). Here k is in the reciprocal axes of the conventional cell. Valleys with a barrier of under 15 meV between them count as one. Where two bands cross, the interpolation can make the crossing look like a valley.", "The sums count the calculated bands' states within 1.2 eV of the band edges, with BoltzTraP2's limit on the Fermi function's argument (fd._FD_XMAX) set to 60. For the second set, our script finds the mean squared velocity at each energy in bins of 0.005 meV, on up to eight randomly shifted k-meshes.", "BoltzTraP2 interpolated the bands from 1,196 k-points that symmetry leaves distinct, and misses further points near the edges by about 2 meV. The crystal's lattice planes lie up to 8.2 Å apart, so each k-point near a band edge was put on a line of 12 across the zone, at right angles to those planes. As a check, the sums were repeated with lines of half as many, and with a Fourier series that is smoother from one line to the next, each time with other random shifts. That changes the given tables of Seebeck coefficients and conductivities by 5% or less, with a coefficient's size taken as at least 86 μV/K and at most 500. Any that it changes by over 5%, or doesn't give, is null, as is an axis's coefficient wherever its conductivity is. So is any mass or power factor that rests on one, or itself changes by over 10%, or whose best doping isn't settled. The values along an axis are null wherever it conducts under 2% as well as the best, since the fit's errors of a few meV can exceed the bands' own dispersion along it.", "The undoped values hang on the gap, and the coefficient above all on the assumption that electrons and holes have the same relaxation time. At 600 and 900 K they hold only for a perfect crystal, since a real one's defects can outnumber so few carriers. At 300 K so few carriers cross the gap that they aren't given.", "The values without an axis are for grains of all orientations side by side. In so low a symmetry the axes are the conductivity's principal ones, which are found anew at each doping and temperature. It can conduct under 5% as well along the third as it does at best, so the coefficient there is of little use, and a few carriers of the other sign can set it.", "The remaining notes are on the crystal's structure and ground state.", "At its size, the gap in r²SCAN is typically 20 to 40% too narrow, by our tests, and can be under half the real one."]}, "run_times": {"this_property": ["r²SCAN+SOC single point with band energies, 11 runs (12 atoms, 72 k-points): from 15 s (bands at 8 k-points) to 3.9 min (bands at 147 k-points) on 16 vCPUs, summing to 16 min.", "Gaussian-process model of a hybrid's correction to the bands, 3 runs: 1 s each on 4 vCPUs (Intel Xeon), summing to 3 s.", "HSE06+SOC single point with band energies, 2 runs (12 atoms, 12 k-points, light settings): 3.3 min (bands at 20 k-points) and 3.6 min (bands at 27 k-points) on 16 vCPUs (AMD EPYC).", "BoltzTraP2, band interpolation and Boltzmann transport, 3 runs (12 atoms, 5 bands): from 11 s (998 irreducible k-points) to 14 s (1,196 irreducible k-points) on 4 vCPUs (AMD EPYC), summing to 37 s.", "BoltzTraP2, band interpolation and search for valleys (12 atoms, 5 bands, 466 irreducible k-points): 5 s on 4 vCPUs (AMD EPYC).", "Together these used 6.0 vCPU-hours."]}}